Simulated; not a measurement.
{"formula": "K2CaZnAs2", "space_group": "Ibam", "property": "band gap", "method": {"name": "HSE06, without phonons or spin–orbit coupling, but for the values that name the coupling", "program": "dft", "known_error": "In our tests on 150 semiconductors to which it gave 1 to 4 eV, HSE06 missed the measured gap by 0.3 eV on average, and was up to about 1 eV too narrow in ionic ones."}, "notes": ["HSE06's band edges were sought on its k-mesh, at points where the ground state's bands lie at or near their edges, and where its own levels pointed to a narrower gap. So a place that symmetry doesn't fix is usually taken from those bands, and is only rough.", "Coordinates of k are in the reciprocal axes of the conventional cell."], "values": {"band_gap_eV": 1.59, "gap_type": "indirect", "valence_top_at": "near k = (0.43, 0.01, 0.05)", "conduction_bottom_at": "Γ", "least_direct_gap_eV": 1.88, "least_direct_gap_at": "Γ", "band_gap_with_spin_orbit_eV": 1.57}, "structure": {"cell": {"a": 6.68, "b": 14.918, "c": 6.745}, "sites": [["K", "8j", 0.2234, 0.3203, 0], ["Ca", "4a", 0, 0, 0.25], ["Zn", "4b", 0.5, 0, 0.25], ["As", "8j", 0.2197, 0.5933, 0]], "relaxed_in": "r²SCAN+rVV10", "starting_structure": "a calculated one from the Alexandria database"}, "ground_state": {"method": "r²SCAN+rVV10", "program": "dft", "energy_above_hull_meV_per_atom": 37, "band_gap_eV": 1.36, "magnetic_order": "none"}, "notes_on_the_results": {"notes": ["The gap with spin–orbit coupling is HSE06's, less the 0.02 eV that the coupling takes from the gap in r²SCAN on this structure."]}, "run_times": {"this_property": ["HSE06 single point with band energies (12 atoms, 48 k-points, bands at 7 k-points): 24 s on 16 vCPUs (Intel Xeon).", "r²SCAN single point, 2 runs (12 atoms): 13 s (32 k-points) and 20 s (120 k-points) on 4 vCPUs (Intel Xeon).", "r²SCAN single point with band energies (12 atoms, 32 k-points, bands at 61 k-points): 7 s on 16 vCPUs (Intel Xeon).", "r²SCAN single point with band energies, 2 runs (12 atoms, 32 k-points): 12 s (bands at 10 k-points) and 16 s (bands at 29 k-points) on 4 vCPUs (Intel Xeon).", "r²SCAN+SOC single point with band energies (12 atoms, 32 k-points, with a search for the band edges over many further k-points): 18 s on 16 vCPUs (Intel Xeon).", "Together these used 17 vCPU-minutes.", "Of these, the runs added for a study of the band edges with spin–orbit coupling (methods run: r²SCAN, r²SCAN+SOC) used 11 vCPU-minutes.", "A calculation may also rest on runs that weren't added for it."]}}